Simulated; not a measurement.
{"formula": "Cu2ScGaO4", "space_group": "P-3m1", "property": "infrared spectrum", "method": {"name": "r²SCAN, from the harmonic vibrations at Γ and the Born charges", "program": "dft", "known_error": "In our tests of r²SCAN on 200 measured infrared and Raman lines of 41 crystals, half of the frequencies were within 1.6% and nine in ten within 7%, soft ones worst, but no intensity was compared with a measurement."}, "notes": ["By symmetry, the optical modes are 3A1g + 3Eg, seen in Raman spectra alone; and 4A2u + 4Eu, seen in infrared spectra alone.", "Only a few kinds of bond are examined in naming a mode's motion, so it may also stretch others.", "The lines are at their harmonic, transverse frequencies. Stability away from Γ wasn't calculated. Intensities are areas, averaged over directions and for a mole of the formula as it's written. A relative one has the largest as 100, and is null where symmetry forbids the line. Brackets give the direction of the field that is absorbed. Only the main shares of the kinetic energy are given.", "The remaining notes are on the crystal's structure and ground state.", "r²SCAN binds monovalent Cu in oxides too weakly against divalent Cu and the metal, by about 0.1 eV for each Cu atom in our test against measurement. So it makes Cu₂O unstable against CuO and Cu, though the real one is stable.", "r²SCAN puts Cu's and Ag's filled d levels too high, so such a compound's gap is typically 0.8 to 1.5 eV too narrow, and can close."], "values": {"infrared_active_lines": 8, "strongest_line_cm-1": 384, "its_intensity_km_per_mol": 2699, "total_intensity_km_per_mol": 5115, "highest_polar_longitudinal_frequency_cm-1": 762, "lines": [{"frequency_cm-1": 52, "symmetry": "Eu (⊥ c)", "relative_intensity": 0, "raman_active": false, "kinetic_energy": "Ga 35%, O 34%, Sc 31%"}, {"frequency_cm-1": 106, "symmetry": "Eg", "relative_intensity": null, "raman_active": true, "kinetic_energy": "Cu 99%"}, {"frequency_cm-1": 135, "symmetry": "Eu (⊥ c)", "relative_intensity": 0, "raman_active": false, "kinetic_energy": "Cu 56%, Ga 19%, Sc 17%"}, {"frequency_cm-1": 245, "symmetry": "A1g", "relative_intensity": null, "raman_active": true, "kinetic_energy": "Cu 87%"}, {"frequency_cm-1": 246, "symmetry": "A2u (∥ c)", "relative_intensity": 0, "raman_active": false, "kinetic_energy": "Ga 55%, Sc 28%"}, {"frequency_cm-1": 328, "symmetry": "Eu (⊥ c)", "relative_intensity": 30, "raman_active": false, "kinetic_energy": "O 74%, Ga 23%"}, {"frequency_cm-1": 353, "symmetry": "A2u (∥ c)", "relative_intensity": 5, "raman_active": false, "kinetic_energy": "Sc 44%, Cu 38%"}, {"frequency_cm-1": 362, "symmetry": "Eg", "relative_intensity": null, "raman_active": true, "kinetic_energy": "O 99%"}, {"frequency_cm-1": 384, "symmetry": "Eu (⊥ c)", "relative_intensity": 100, "raman_active": false, "kinetic_energy": "O 64%, Sc 35%"}, {"frequency_cm-1": 417, "symmetry": "Eg", "relative_intensity": null, "raman_active": true, "kinetic_energy": "O 100%"}, {"frequency_cm-1": 620, "symmetry": "A2u (∥ c)", "relative_intensity": 49, "raman_active": false, "kinetic_energy": "O 79%, Cu 17%", "motion": "stretches Cu–O"}, {"frequency_cm-1": 707, "symmetry": "A1g", "relative_intensity": null, "raman_active": true, "kinetic_energy": "O 100%", "motion": "stretches Cu–O"}, {"frequency_cm-1": 717, "symmetry": "A2u (∥ c)", "relative_intensity": 4, "raman_active": false, "kinetic_energy": "O 84%", "motion": "stretches Cu–O"}, {"frequency_cm-1": 752, "symmetry": "A1g", "relative_intensity": null, "raman_active": true, "kinetic_energy": "O 88%", "motion": "stretches Cu–O"}]}, "structure": {"cell": {"a": 3.092, "c": 11.411}, "sites": [["Cu", "2d", "1/3", "2/3", 0.2538], ["Sc", "1a", 0, 0, 0], ["Ga", "1b", 0, 0, 0.5], ["O", "2d", "1/3", "2/3", 0.0937], ["O", "2d", "1/3", "2/3", 0.4154]], "relaxed_in": "r²SCAN", "starting_structure": "a calculated one from the Open Quantum Materials Database"}, "ground_state": {"method": "r²SCAN", "program": "dft", "energy_above_hull_meV_per_atom": 38, "magnetic_order": "none"}, "notes_on_the_results": {"notes": ["The Born charges, as means over directions and each element's atoms, are 0.83 for Cu, 3.84 for Sc, 3.34 for Ga and −2.21 for O. A line's dipole needn't follow from the mean Born charges, since their principal values run from 0.52 to 1.46 for Cu."]}, "run_times": {"this_property": ["r²SCAN DFPT Γ-point phonons, permittivity and Born charges with their ground state (8 atoms, 225 k-points, further k-points of its own for the field's response): 17 s on 16 vCPUs (AMD EPYC)."]}}